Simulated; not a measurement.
{"formula": "MoMnP2", "space_group": "P6_3/mmc", "property": "magnetic moments under pressure", "method": {"name": "r²SCAN, from cells of slightly less and more volume with the shape and atoms relaxed, at 0 K", "program": "dft", "known_error": "In our tests of r²SCAN on three strongly magnetic metals, the net moment's fall with pressure was within 12% of the measured one in two of them, but three times too small in YFe₂, and in 29 crystals whose d ln m/d ln V was 1 or more, another meta-GGA found no magnetic order in half, and typically differed by a factor of two in the rest."}, "notes": ["The remaining notes are on the crystal's structure and ground state.", "r²SCAN can give a metal moments that are too large, or that the real one lacks, and can choose the wrong order."], "structure": {"cell": {"a": 3.261, "c": 12.113}, "sites": [["Mo", "2b", 0, 0, 0.25], ["Mn", "2a", 0, 0, 0], ["P", "4f", "1/3", "2/3", 0.1196]], "relaxed_in": "r²SCAN", "starting_structure": "a calculated one from the Alexandria database"}, "values": {"log_moment_slope_with_log_volume": 1.86, "hydrostatic_bulk_modulus_GPa": 144}, "ground_state": {"method": "r²SCAN", "program": "dft", "energy_above_hull_meV_per_atom": 3, "magnetic_order": "antiferromagnetic"}, "notes_on_the_results": {"notes": ["With 2% less and more volume (steps of 0.02 in ln V), and the shape and atoms relaxed, in the same magnetic order, the pressure changes by +3.02 and −2.74 GPa, which is a bulk modulus of 144 GPa. Each 1% of volume changes a by 0.44% and c by 0.13%.", "The integral of the spin density's size, which is 0.80 μB per atom, changes by −3.78% when squeezed and by +3.67% when stretched, so d ln m/d ln V is 1.86."]}, "run_times": {"this_property": ["r²SCAN relaxation in a fixed cell, 5 runs (8 atoms, 900 k-points, spin-polarised): from 12 s to 18 s (both of those: 2 steps) on 16 vCPUs (AMD EPYC), summing to 76 s."]}}